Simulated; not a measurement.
{"formula": "Ba3InSn8", "space_group": "P3m1", "property": "orbital make-up of the electronic states", "method": {"name": "r²SCAN, with Löwdin's projections of the states", "program": "our DFT code", "known_error": "In our tests on 61 crystals, our DFT code and VASP agreed within 0.05 eV on a centre and 1 point on a share nine times in ten, but another choice of orbitals often changes a share by 10 to 60% of itself, and typically moves a centre by 0.1 eV, or by 0.3 for an early metal's d and 0.7 for a metal's p."}, "notes": ["Our DFT code projects the states on free atoms' orbitals, made orthogonal by Löwdin's method, and our own script averages over energy, so counts and shares are approximate.", "A shell's centre is the mean energy of the middle 80% of its filled states, over all its element's atoms, and its marks are the means around their 10% and 90% points. Its count includes its share of the bonds, so a formally empty shell has one too.", "Energies are from the Fermi level, and states are counted down to −17 eV. A shell may have gaps between its marks, so its centre is a mean and needn't be a level. Weight in a distant band can pull a mark far out, and the centre too.", "Densities of states are of both spins, and are converged to about 5%, except beside narrow peaks and in dips. Those at the Fermi level are averaged over about 0.1 eV, so beside a steep edge they take in its tail.", "The rest of the states lies in shells that aren't named, such as most elements' outer s, or in no orbital, as between the atoms. Most metals' empty p shells aren't projected on, so their neighbours' counts and shares take in part of that weight.", "The empty d shell of Ba is projected on for the shares, and not for the counts.", "The d shell of Ba is wide enough to take in part of the neighbours' states, so its weight at the Fermi level can be too high.", "These states are calculated without spin–orbit coupling, which would split Ba 5p, In 5p and Sn 5p.", "The remaining notes are on the crystal's structure and ground state.", "r²SCAN puts grey tin, the reference for Sn, about 0.1 eV per atom too far below white tin, the metal (against the real difference in Mehl et al., arXiv:2010.07168). So a metal's formation energy can be about 0.1 eV too high for each Sn atom, as our fit to measured intermetallics also finds, with a wide scatter. That changes its energy above the hull only where elemental Sn is a competing phase."], "caution": "The crystal's structure or ground state is in some doubt; see the notes after the results.", "values": {"filled_shells": {"Ba 5p": {"electrons_per_atom": 6.0, "centre_eV": -14.32, "lower_mark_eV": -14.6, "upper_mark_eV": -14.0}, "In 5s": {"electrons_per_atom": 1.7, "centre_eV": -4.46, "lower_mark_eV": -7.1, "upper_mark_eV": -1.3}, "In 5p": {"electrons_per_atom": 1.6, "centre_eV": -2.84, "lower_mark_eV": -8.7, "upper_mark_eV": -0.5}, "Sn 5s": {"electrons_per_atom": 1.6, "centre_eV": -6.94, "lower_mark_eV": -9.7, "upper_mark_eV": -2.6}, "Sn 5p": {"electrons_per_atom": 2.8, "centre_eV": -2.75, "lower_mark_eV": -7.7, "upper_mark_eV": -0.7}}, "states_at_the_fermi_level_per_eV_per_atom": 0.33, "mean_states_per_eV_per_atom_in_ranges_from_the_fermi_level": {"−1.5 to 0 eV": 0.49, "−0.3 to 0 eV": 0.29, "0 to 0.3 eV": 0.34, "0 to 1.5 eV": 0.57}, "shares_at_the_fermi_level_percent": {"Sn 5p": 49, "Ba 5d": 18, "Sn 5s": 16, "In 5p": 10, "In 5s": 1, "the rest": 6}, "states_at_the_fermi_level_per_eV_per_atom_of_its_element": {"Ba 5d": 0.24, "In 5s": 0.055, "In 5p": 0.39, "Sn 5s": 0.08, "Sn 5p": 0.24}}, "structure": {"cell": {"a": 6.482, "c": 10.514}, "sites": [["Ba", "1a", 0, 0, 0], ["Ba", "1a", 0, 0, 0.3731], ["Ba", "1b", "1/3", "2/3", 0.5301], ["In", "1b", "1/3", "2/3", 0.9437], ["Sn", "1c", "2/3", "1/3", 0.4491], ["Sn", "1c", "2/3", "1/3", 0.912], ["Sn", "3d", 0.5048, 0.4952, 0.1966], ["Sn", "3d", 0.8457, 0.1543, 0.6917]], "relaxed_in": "r²SCAN", "starting_structure": "a calculated one from the Alexandria database"}, "ground_state": {"method": "r²SCAN", "program": "our DFT code", "energy_above_hull_meV_per_atom": 134, "magnetic_order": "none"}, "notes_on_the_results": {"notes": ["Within 1.5 eV of the Fermi level the density of states, per eV and atom and averaged over about 0.1 eV, is highest (0.74) at +0.60 eV. Within 1.5 eV of the Fermi level it is lowest (0.27) at −0.10 eV.", "The remaining notes are on the crystal's structure and ground state.", "The crystal's relaxation moved far from the starting structure."]}, "run_times": {"this_property": ["Our DFT code, r²SCAN single point with density of states, 2 runs (12 atoms, 196 k-points, 1,008-point k-mesh for the density of states): 84 to 88 s each on 16 vCPUs (Intel Xeon).", "Of these, the runs added for the analysis of the shells (methods run: r²SCAN) used 22 vCPU-minutes.", "Of these, the runs added for the analysis of the Fermi level (methods run: r²SCAN) used 23 vCPU-minutes.", "A calculation may also rest on runs that weren't added for it."]}}